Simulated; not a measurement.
{"formula": "LuTeAt", "space_group": "Pmmn", "property": "spin–orbit splittings at the band edges", "method": {"name": "r²SCAN with spin–orbit coupling", "program": "dft", "known_error": "In our tests on 11 semiconductors with no atom heavier than tellurium, r²SCAN's split-off energies were typically 5% under the measured ones (in Carrier and Wei, arXiv:cond-mat/0403409), while its gaps are usually too narrow, and its spin splittings have had only one test against measurement (Sakano et al., arXiv:1205.3005)."}, "notes": ["The bands, and so the gap, were made self-consistent with spin–orbit coupling, with no atom moved.", "The crystal has an inversion, which with time reversal keeps every level twofold, so no band's spins are split.", "Coordinates of k are in the reciprocal axes of the conventional cell.", "The remaining notes are on the crystal's structure and ground state.", "Nearly all the compounds of At from which the hull is built are copies of like elements' compounds, so a missing competing phase is likelier than usual.", "Spin–orbit coupling, left out unless a result names it, is strong in At. In our r²SCAN tests it raised four astatides' formation energies by 0.2 eV per At atom, lowered KAtF₄'s by as much, and narrowed the astatides' gaps by up to 0.9 eV.", "The gap in r²SCAN+rVV10 is typically 20 to 30% too narrow, by our tests.", "With spin–orbit coupling a gap in r²SCAN+rVV10 is usually too narrow, so it needn't be nearer the real one than the gap without."], "structure": {"origin_choice": 2, "cell": {"a": 4.268, "b": 5.993, "c": 8.808}, "sites": [["Lu", "2a", 0.25, 0.25, 0.1267], ["Te", "2b", 0.25, 0.75, 0.1146], ["At", "2b", 0.25, 0.75, 0.6229]], "relaxed_in": "r²SCAN+rVV10", "starting_structure": "a guess, made by putting other elements into a structure that a learned potential had relaxed, and scaling its cell"}, "values": {"r²SCAN_gap_without_the_coupling_eV": 1.6, "r²SCAN_gap_with_the_coupling_eV": 1.07, "valence_top_at": "Γ", "conduction_bottom_at": "near k = (0.5, 0.02, 0)", "valence_spin_splitting_meV": 0, "valence_spin_splitting_coefficient_α_eV_Å": 0, "conduction_spin_splitting_meV": 0, "conduction_spin_splitting_coefficient_α_eV_Å": 0}, "ground_state": {"method": "r²SCAN+rVV10", "program": "dft", "energy_above_hull_meV_per_atom": 2, "magnetic_order": "none"}, "notes_on_the_results": {"notes": ["Without the coupling, the valence edge at Γ has three levels within 252 meV. With it, the second pair of levels there lies 109 meV lower than the first, and the third 1.46 eV lower. The closest fit to one threefold level has a split-off energy of 1.39 eV. That doesn't count as a value, since without the coupling another level lies 1.21 eV lower, and the coupling here may be strong enough to mingle the two.", "Without the coupling, the conduction edge isn't a threefold level that lies clear of the other bands, so it gets no split-off energy."]}, "run_times": {"this_property": ["r²SCAN single point, 2 runs (6 atoms): 13 s (54 k-points) and 26 s (180 k-points) on 4 vCPUs (Intel Xeon).", "r²SCAN single point with band energies, 2 runs (6 atoms, 54 k-points): 17 s (bands at 21 k-points) and 29 s (bands at 70 k-points) on 4 vCPUs (Intel Xeon).", "r²SCAN+SOC single point with band energies (6 atoms, 54 k-points, with a search for the band edges over many further k-points): 4.4 min on 16 vCPUs (Intel Xeon).", "Together these used 77 vCPU-minutes."]}}